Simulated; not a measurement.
{"formula": "Ni3Cu2Zn4", "space_group": "C2/m", "property": "relaxed structure and formation energy", "method": {"name": "r²SCAN", "program": "dft", "known_error": "On alloys and other crystals with few anions or none in our tests, it missed measured formation enthalpies by 0.05 eV per atom and volumes by 1.5% on average. Its competing phases and elements may have used any of our builds. Put on one zero, their energies agreed within 0.13 meV per atom in nine of ten, but about one magnetic run in fifty ended in another state."}, "notes": ["A learned potential took the relaxation's first steps, and DFT finished it. No distortion of lower symmetry was looked for, except any that an order of spins or orbitals brings, so the crystal may be unstable against one.", "The hull is built from a list of measured and predicted phases of these elements, in the same method. Most of those were relaxed by a learned potential and then loosely by DFT, which in a few left the potential's cell as it was.", "In our tests the cohesive energies of 22 transition metals missed by 0.4 eV per atom on average, and a compound carries its elements' errors in proportion.", "The states at the Fermi level are averaged over about 0.1 eV.", "A label such as Ni1 counts that element's sites, in the structure's order.", "The formation energy is relative to ferromagnetic fcc Ni, fcc Cu and hcp Zn.", "Our list of phases has no other structure of this formula, so none was compared."], "structure": {"cell": {"a": 7.747, "b": 3.718, "c": 7.573, "beta": 103.45}, "sites": [["Ni", "2a", 0, 0, 0], ["Ni", "4i", 0.3336, 0, 0.4417], ["Cu", "4i", 0.3295, 0, 0.7757], ["Zn", "4i", 0.0094, 0, 0.3391], ["Zn", "4i", 0.3363, 0, 0.1124]], "relaxed_in": "r²SCAN", "before_relaxation": {"source": "a calculated one from the Alexandria database", "space_group": "C2/m", "cell": {"a": 7.896, "b": 3.773, "c": 7.663, "beta": 103.82}, "sites": [["Ni", "2a", 0, 0, 0], ["Ni", "4i", 0.3336, 0, 0.4414], ["Cu", "4i", 0.3295, 0, 0.7753], ["Zn", "4i", 0.0097, 0, 0.3392], ["Zn", "4i", 0.336, 0, 0.1121]]}}, "values": {"formation_energy_eV_per_atom": -0.145, "energy_above_hull_meV_per_atom": 54, "cohesive_energy_eV_per_atom": 3.22, "band_gap_eV": 0.0, "states_at_fermi_level_per_eV_per_atom": 0.4, "unenhanced_sommerfeld_coefficient_mJ_per_K2_per_mol_of_atoms": 0.95, "density_g_per_cm3": 8.84, "volume_Å3_per_atom": 11.79, "magnetic_order": "none", "dimensions_of_bonding": 3, "is_polar": false, "nearest_neighbours_Å": {"Ni–Zn": 2.45, "Cu–Zn": 2.5}, "neighbours": {"Ni1": "8 Zn (4 at 2.51 and 4 at 2.55 Å) and 4 Cu at 2.65 Å [cuboctahedron]", "Ni2": "6 Zn at 2.45 to 2.60 Å, 3 Ni (1 at 2.52 and 2 at 2.54 Å) and 3 Cu (1 at 2.54 and 2 at 2.61 Å) [cuboctahedron]", "Cu": "7 Zn at 2.50 to 2.57 Å and 5 Ni (1 at 2.54, 2 at 2.61 and 2 at 2.65 Å) [cuboctahedron]", "Zn1": "6 Ni at 2.45 to 2.60 Å, 3 Zn (1 at 2.48 and 2 at 2.67 Å) and 3 Cu (2 at 2.50 and 1 at 2.57 Å) [cuboctahedron]", "Zn2": "4 Ni (1 at 2.50, 2 at 2.51 and 1 at 2.55 Å), 4 Cu (2 at 2.52, 1 at 2.53 and 1 at 2.54 Å) and 4 Zn (2 at 2.66 and 2 at 2.67 Å) [cuboctahedron]"}, "shortest_distances_of_other_pairs_Å": {"Cu–Cu": 3.72}, "lowest_mixture_of_other_formulas": [{"formula": "NiZn", "space_group": "P4/mmm", "share_of_atoms": 0.667, "formation_energy_eV_per_atom": -0.254, "structure_is_from": "the Materials Project"}, {"formula": "Cu3Zn", "space_group": "Pm-3m", "share_of_atoms": 0.257, "formation_energy_eV_per_atom": -0.076, "structure_is_by_analogy": true}, {"formula": "Cu5Zn8", "space_group": "I-43m", "share_of_atoms": 0.076, "formation_energy_eV_per_atom": -0.126, "structure_is_from": "the Materials Project"}], "energy_above_that_mixture_meV_per_atom": 54}, "notes_on_the_results": {"notes": ["No lower state came from starting with parallel or opposed spins."]}, "run_times": {"relaxation_and_ground_state": ["The learned potential PET-OMat, first guess at the structure, which DFT may not use (9 atoms): 11 s on 4 vCPUs (AMD EPYC).", "r²SCAN single point, 8 runs (9 atoms): from 10 s (72 k-points, spin-polarised) to 29 s (300 k-points, spin-polarised, light settings) on 4 vCPUs (AMD EPYC), summing to 2.2 min.", "r²SCAN single point, 5 runs: from 12 s (9 atoms, 960 k-points) to 27 s (18 atoms, 150 k-points, spin-polarised, light settings) on 16 vCPUs (AMD EPYC), summing to 94 s.", "r²SCAN relaxation, 2 runs (9 atoms): 15 s (384 k-points, 8 steps) and 23 s (960 k-points, 5 steps) on 16 vCPUs (AMD EPYC).", "r²SCAN single point with band energies (9 atoms, 450 k-points, bands at 546 k-points): 17 s on 16 vCPUs (AMD EPYC).", "Together these used 49 vCPU-minutes."]}}